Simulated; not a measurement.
{"formula": "In8GaBi2", "space_group": "C2/m", "property": "Bader charges", "method": {"name": "r²SCAN, with Bader's analysis of the density", "program": "our DFT code", "known_error": "In our tests on over 100 crystals, our DFT code's and VASP's mean charges of an element differed by 0.01 e in the median, and by about 0.3 e at most, in perchlorates, where our DFT code's match a calculation with all the electrons."}, "notes": ["Sites are numbered by element in the order of the structure's list, and are given only where an element's atoms differ by 0.05 e or more.", "A Bader charge is not an oxidation state: in a salt it's usually smaller, and in an alloy it also counts how the atoms share the space.", "Our own script averages the atoms' charges, and gives any maximum of the density on a bond between two like atoms of a non-metal or metalloid to those atoms.", "Electrons between the atoms, as in an electride, count as an atom's unless the density has a maximum there.", "The values leave out spin–orbit coupling."], "values": {"mean_charges_e": {"In": 0.1, "Ga": -0.15, "Bi": -0.32}, "charges_of_unlike_sites_e": {"In1": 0.06, "In2": 0.11, "In3": 0.12}, "mean_basin_volumes_Å3": {"In": 27.4, "Ga": 21.7, "Bi": 34.3}}, "structure": {"cell": {"a": 13.269, "b": 6.768, "c": 6.916, "beta": 95.42}, "sites": [["In", "4i", 0.2406, 0, 1.0076], ["In", "4i", 0.3594, 0, 0.6504], ["In", "8j", 0.0757, 0.2758, 0.7498], ["Ga", "2a", 0, 0, 0], ["Bi", "4i", 0.142, 0, 0.4094]], "relaxed_in": "r²SCAN", "starting_structure": "a calculated one from the Alexandria database"}, "ground_state": {"method": "r²SCAN", "program": "our DFT code", "energy_above_hull_meV_per_atom": 89, "magnetic_order": "none"}, "run_times": {"this_property": ["Our DFT code, r²SCAN single point with Bader charges (11 atoms, 300 k-points): 28 s on 16 vCPUs (Intel Xeon)."]}}